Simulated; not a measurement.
{"material": "amorphous Hf₆₁La₃₉ oxynitride with 39% N", "nominal_atomic_percent": {"Hf": 24.3, "La": 15.54, "N": 23.46, "O": 36.7}, "how_its_cells_were_made": "The learned potential PET-MAD-S 1.6 cooled 6 melts of about 100 atoms (starting temperature 4400 to 4500 K) at 98 to 99 K/ps, with its pressure corrected to DFT's, to 45% of their starting temperature, and then to 300 K in a few ps. VASP, in r²SCAN+rVV10 without spin, then relaxed each glass's atoms and volume at 0 K. Springs kept the hot anions from pairing. So fast a quench leaves more disorder than a real glass has, and the composition may really crystallise or unmix.", "cell": "Number 4 of 6. One cell's values scatter about the glass's.", "atoms_in_the_cell": {"Hf": 24, "La": 16, "N": 24, "O": 36}, "structure": {"method": "A learned potential's quench, last relaxed in r²SCAN+rVV10 by our DFT code.", "cubic_cell_side_angstrom": 11.416, "positions_angstrom": {"Hf": [[0.49, 2.74, 1.12], [7.7, 9.48, 10.74], [4.41, 1.3, 7.04], [6.85, 0.87, 9.01], [6.93, 1.0, 4.73], [1.23, 8.83, 10.68], [9.46, 6.62, 11.03], [3.38, 4.94, 1.95], [5.79, 9.32, 4.68], [0.65, 6.46, 1.33], [1.53, 3.21, 7.65], [11.27, 0.5, 3.63], [2.77, 10.66, 4.88], [0.42, 8.75, 3.41], [2.58, 5.96, 5.5], [9.96, 9.52, 8.79], [1.64, 3.04, 4.57], [4.43, 4.87, 7.84], [7.06, 3.17, 7.1], [10.27, 10.13, 1.16], [0.45, 8.88, 6.7], [4.25, 1.61, 3.46], [9.77, 3.95, 8.56], [3.66, 7.91, 3.09]], "La": [[10.43, 5.84, 5.66], [8.11, 7.19, 2.6], [7.43, 6.96, 7.94], [3.99, 9.01, 8.22], [9.13, 9.61, 5.26], [10.01, 1.44, 6.74], [9.79, 1.12, 10.58], [1.54, 6.37, 8.79], [5.83, 4.51, 4.37], [3.78, 2.59, 10.58], [2.27, 11.28, 1.15], [9.01, 3.19, 2.87], [5.13, 7.18, 11.14], [7.01, 4.07, 10.67], [6.46, 0.08, 1.48], [1.38, 0.1, 8.85]], "N": [[5.47, 2.65, 8.35], [1.55, 4.55, 1.31], [10.21, 10.13, 3.17], [1.69, 1.81, 11.18], [0.61, 8.77, 1.3], [0.18, 6.87, 10.76], [5.6, 2.45, 5.56], [3.64, 6.61, 7.23], [8.79, 5.34, 9.6], [8.48, 11.05, 0.49], [8.99, 4.02, 6.72], [9.98, 8.13, 7.07], [4.91, 11.41, 4.68], [0.79, 2.1, 6.09], [8.28, 2.49, 9.01], [2.29, 1.01, 3.78], [8.32, 10.76, 9.12], [11.06, 10.26, 10.41], [2.95, 4.03, 6.25], [1.2, 8.92, 8.51], [0.73, 10.12, 4.97], [11.35, 0.58, 1.6], [6.8, 2.16, 3.05], [5.68, 8.19, 3.03]], "O": [[8.97, 8.44, 0.71], [3.11, 7.74, 10.09], [1.57, 7.06, 3.33], [6.21, 5.01, 6.66], [2.95, 11.0, 6.88], [3.82, 8.78, 5.14], [9.43, 1.17, 4.42], [2.63, 10.36, 10.46], [5.71, 5.52, 9.38], [10.16, 7.66, 4.14], [6.0, 9.47, 0.29], [10.17, 6.03, 1.57], [0.05, 2.69, 3.22], [7.64, 1.16, 6.66], [2.6, 9.64, 2.99], [2.88, 1.8, 8.34], [3.59, 3.51, 3.43], [6.2, 1.38, 10.81], [9.99, 3.05, 0.6], [3.91, 5.99, 3.9], [4.71, 4.41, 0.62], [7.52, 6.11, 0.55], [6.09, 8.36, 9.22], [2.85, 4.35, 9.08], [4.25, 1.11, 1.56], [8.05, 5.12, 3.71], [10.78, 10.76, 7.36], [1.05, 7.05, 6.25], [8.81, 8.05, 9.67], [3.37, 6.89, 1.36], [11.24, 2.27, 8.74], [7.32, 10.53, 3.99], [0.15, 4.76, 7.79], [7.07, 8.39, 5.88], [0.9, 4.9, 4.7], [5.36, 11.28, 8.01]]}}, "density": {"method": "The volume that VASP's r²SCAN+rVV10 gave after the learned potential's quench.", "known_error": "It was 4% from the measured density (root mean square) in 45 oxide glasses and dense films.", "g_per_cm3": 8.28}, "thermal_conductivity": {"method": "Calculated by the harmonic theory of Allen and Feldman, in r²SCAN+rVV10 without spin, by our plane-wave PAW DFT code. That relaxed the cell's atoms again at its volume, to 0.003 eV/Å, and found its force constants by perturbation theory, at 500 eV and Γ. They were interpolated to 4×4×4 wavevectors, with the long-ranged forces of the Born charges. A mode's diffusivity sums its couplings to the others by the heat flux, and we gave that sum's delta function a Gaussian's standard deviation of 0.96 meV, which is four spacings of the lower half of the modes. The modes have Bose–Einstein statistics, and the structure is frozen at every temperature. Anharmonicity, the long free paths of sound waves, any electrons' heat and a film's interfaces are left out.", "known_error": "It usually reads low, and it failed its check on films. For about 55 bulk oxide glasses at room temperature, it gave a median 0.8 of the measured value, and 0.65 to 1.1 for eight in ten. About a quarter of those were measured as diffusivities, which we multiplied by our own heat capacities. For 19 oxide and nitride films the median was 0.8 too, but that range was 0.5 to 1.6, and it predicted the changes between one laboratory's films no better than assuming none. In–Zn and In–Ga–Zn oxides read 0.45 to 0.75, and no oxide of Hf or Zr could be checked. Other temperatures are nearly unchecked, and the cold values can be much lower still, as Si₃N₄'s was at 100 K.", "at_300_k_w_per_m_k": 0.735, "along_x_y_and_z_at_300_k_w_per_m_k": [0.74, 0.756, 0.709], "by_temperature_w_per_m_k": {"100 K": 0.395, "150 K": 0.526, "200 K": 0.621, "250 K": 0.688, "300 K": 0.735, "400 K": 0.792, "500 K": 0.822, "600 K": 0.841}}, "dielectric_response": {"method": "Perturbation theory in r²SCAN+rVV10 by our DFT code, on a shifted 2×2×2 mesh, with the ions' part from the harmonic modes at Γ. One soft mode can dominate that part in a cell.", "known_error": "These weren't themselves checked against measurements. In 356 oxide cells both constants were a median 2% above those of a method in VASP, whose static constant erred by about 25% against measured oxides. That one was 1.6 to 1.8 times too high for five of nine films with much La or Zr, and only 0.4 to 0.6 of the four highest measured constants, those of Nb₂O₅, SrTa₂O₆, LaLuO₃ and a bismuth borate.", "electronic_dielectric_constant": 5.48, "static_dielectric_constant": 26.1, "mean_born_charges_e": {"Hf": 4.44, "La": 4.25, "N": -3.24, "O": -2.69}}, "run_times": ["r²SCAN+rVV10 relaxation, perturbation theory with a field and Allen–Feldman sums in our DFT code (100 atoms): 876 s on 16 vCPUs (AMD EPYC)."]}